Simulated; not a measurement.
{"formula": "LaPdSi", "space_group": "I4_1md", "property": "relaxed structure and formation energy", "method": {"name": "r²SCAN", "program": "dft", "known_error": "On alloys and other crystals with few anions or none in our tests, it missed measured formation enthalpies by 0.05 eV per atom and volumes by 1.5% on average. Its competing phases and elements may have used any of our builds. Put on one zero, their energies agreed within 0.13 meV per atom in nine of ten, but about one magnetic run in fifty ended in another state."}, "notes": ["A learned potential took the relaxation's first steps, and DFT finished it. No distortion of lower symmetry was looked for, except any that an order of spins or orbitals brings, so the crystal may be unstable against one.", "The hull is built from a list of measured and predicted phases of these elements, in the same method. Most of those were relaxed by a learned potential and then loosely by DFT, which in a few left the potential's cell as it was.", "In our tests the cohesive energies of 22 transition metals missed by 0.4 eV per atom on average, and a compound carries its elements' errors in proportion.", "The states at the Fermi level are averaged over about 0.1 eV.", "The formation energy is relative to double hcp La, fcc Pd (ferromagnetic in r²SCAN, unlike the real metal; the moments lower that metal by about 10 meV per Pd atom) and diamond Si."], "structure": {"cell": {"a": 4.274, "c": 14.72}, "sites": [["La", "4a", 0, 0, 0], ["Pd", "4a", 0, 0, 0.4134], ["Si", "4a", 0, 0, 0.581]], "relaxed_in": "r²SCAN", "before_relaxation": {"source": "a calculated one from the Alexandria database", "space_group": "I4_1md", "cell": {"a": 4.274, "c": 14.769}, "sites": [["La", "4a", 0, 0, 0], ["Pd", "4a", 0, 0, 0.4138], ["Si", "4a", 0, 0, 0.581]]}}, "values": {"formation_energy_eV_per_atom": -0.991, "energy_above_hull_meV_per_atom": 0, "cohesive_energy_eV_per_atom": 5.22, "band_gap_eV": 0.0, "states_at_fermi_level_per_eV_per_atom": 0.57, "unenhanced_sommerfeld_coefficient_mJ_per_K2_per_mol_of_atoms": 1.35, "density_g_per_cm3": 6.75, "volume_Å3_per_atom": 22.41, "magnetic_order": "none", "dimensions_of_bonding": 3, "is_polar": true, "nearest_neighbours_Å": {"Pd–Si": 2.46, "La–Pd": 3.22}, "neighbours": {"La": "6 Pd (2 at 3.22 and 4 at 3.28 Å) and 6 Si (4 at 3.25 and 2 at 3.28 Å)", "Pd": "3 Si (2 at 2.46 and 1 at 2.47 Å) and 6 La (2 at 3.22 and 4 at 3.28 Å)", "Si": "3 Pd (2 at 2.46 and 1 at 2.47 Å) and 6 La (4 at 3.25 and 2 at 3.28 Å)"}, "lowest_mixture_of_other_formulas": [{"formula": "La3Pd4Si4", "space_group": "Immm", "share_of_atoms": 0.524, "formation_energy_eV_per_atom": -0.985, "structure_is_from": "the Materials Project"}, {"formula": "La2PdSi3", "space_group": "P6/mmm", "share_of_atoms": 0.286, "formation_energy_eV_per_atom": -0.984, "structure_is_by_analogy": true}, {"formula": "LaPd", "space_group": "Cmcm", "share_of_atoms": 0.191, "formation_energy_eV_per_atom": -0.844, "structure_is_from": "the Materials Project"}], "energy_above_that_mixture_meV_per_atom": -33}, "notes_on_the_results": {"notes": ["Another structure of this formula, one from the Materials Project in space group P2_1/c, lies 3 meV per atom below the crystal, which counts as a tie, and its volume is about 3% smaller.", "The relaxed crystal is itself among the listed phases, one built by analogy with a form of LaPtSi.", "No lower state came from starting with parallel or opposed spins."]}, "run_times": {"relaxation_and_ground_state": ["The learned potential PET-MAD, first guess at the structure, which DFT may not use (6 atoms): 12 s on 4 vCPUs (AMD EPYC).", "r²SCAN single point, 8 runs (6 atoms): from 8 s (243 k-points, light settings) to 20 s (243 k-points, spin-polarised, light settings) on 4 vCPUs (AMD EPYC), summing to 1.8 min.", "r²SCAN single point, 2 runs (spin-polarised, light settings): 16 s (12 atoms, 128 k-points) and 32 s (24 atoms, 64 k-points) on 16 vCPUs (AMD EPYC).", "r²SCAN relaxation (6 atoms, 288 k-points, 4 steps): 18 s on 4 vCPUs (AMD EPYC).", "r²SCAN single point with band energies (6 atoms, 400 k-points, bands at 172 k-points): 31 s on 4 vCPUs (AMD EPYC).", "Together these used 24 vCPU-minutes."]}}